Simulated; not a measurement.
{"formula": "BiScS3", "space_group": "R3c", "property": "infrared spectrum", "method": {"name": "r²SCAN, from the harmonic vibrations at Γ and the Born charges", "program": "dft", "known_error": "In our tests of r²SCAN on 200 measured infrared and Raman lines of 41 crystals, half of the frequencies were within 1.6% and nine in ten within 7%, soft ones worst, but no intensity was compared with a measurement."}, "notes": ["By symmetry, the optical modes are 4A1 + 9E, seen in both Raman and infrared spectra; and 5A2, seen in neither.", "Only a few kinds of bond are examined in naming a mode's motion, so it may also stretch others.", "The lines are at their harmonic, transverse frequencies. Stability away from Γ wasn't calculated. Intensities are areas, averaged over directions and for a mole of the formula as it's written. A relative one has the largest as 100, and is null where symmetry forbids the line. Brackets give the direction of the field that is absorbed. Only the main shares of the kinetic energy are given.", "r²SCAN can greatly overstate the polar distortion of a salt of Pb or Bi, and the frequencies and the static permittivity may then be well off.", "The values leave out spin–orbit coupling.", "The remaining notes are on the crystal's structure and ground state.", "Without spin–orbit coupling, the gap in r²SCAN of a compound of Pb, Bi or Po can be far wider than the real one, as it is in PbTe and Bi₂Te₃.", "With spin–orbit coupling a gap in r²SCAN is usually too narrow, so it needn't be nearer the real one than the gap without."], "values": {"infrared_active_lines": 13, "strongest_line_cm-1": 167, "its_intensity_km_per_mol": 1027, "total_intensity_km_per_mol": 4856, "highest_polar_longitudinal_frequency_cm-1": 354, "lines": [{"frequency_cm-1": 50, "symmetry": "E (⊥ c)", "relative_intensity": 16, "raman_active": true, "kinetic_energy": "Bi 82%"}, {"frequency_cm-1": 69, "symmetry": "A2", "relative_intensity": null, "raman_active": false, "kinetic_energy": "Bi 86%"}, {"frequency_cm-1": 98, "symmetry": "A1 (∥ c)", "relative_intensity": 20, "raman_active": true, "kinetic_energy": "Bi 38%, S 32%, Sc 30%"}, {"frequency_cm-1": 110, "symmetry": "E (⊥ c)", "relative_intensity": 8, "raman_active": true, "kinetic_energy": "Bi 48%, Sc 34%, S 18%"}, {"frequency_cm-1": 140, "symmetry": "E (⊥ c)", "relative_intensity": 28, "raman_active": true, "kinetic_energy": "S 98%"}, {"frequency_cm-1": 162, "symmetry": "A2", "relative_intensity": null, "raman_active": false, "kinetic_energy": "S 94%"}, {"frequency_cm-1": 162, "symmetry": "A1 (∥ c)", "relative_intensity": 15, "raman_active": true, "kinetic_energy": "S 99%"}, {"frequency_cm-1": 167, "symmetry": "E (⊥ c)", "relative_intensity": 100, "raman_active": true, "kinetic_energy": "S 72%, Sc 20%"}, {"frequency_cm-1": 173, "symmetry": "A1 (∥ c)", "relative_intensity": 77, "raman_active": true, "kinetic_energy": "S 62%, Sc 36%"}, {"frequency_cm-1": 182, "symmetry": "E (⊥ c)", "relative_intensity": 43, "raman_active": true, "kinetic_energy": "S 82%, Sc 18%"}, {"frequency_cm-1": 235, "symmetry": "E (⊥ c)", "relative_intensity": 8, "raman_active": true, "kinetic_energy": "S 55%, Sc 44%", "motion": "stretches Sc–S"}, {"frequency_cm-1": 235, "symmetry": "A2", "relative_intensity": null, "raman_active": false, "kinetic_energy": "Sc 81%", "motion": "stretches Sc–S"}, {"frequency_cm-1": 244, "symmetry": "E (⊥ c)", "relative_intensity": 23, "raman_active": true, "kinetic_energy": "S 79%, Sc 20%"}, {"frequency_cm-1": 271, "symmetry": "E (⊥ c)", "relative_intensity": 41, "raman_active": true, "kinetic_energy": "S 75%, Sc 25%", "motion": "stretches Sc–S"}, {"frequency_cm-1": 281, "symmetry": "E (⊥ c)", "relative_intensity": 53, "raman_active": true, "kinetic_energy": "S 85%", "motion": "stretches Sc–S"}, {"frequency_cm-1": 281, "symmetry": "A1 (∥ c)", "relative_intensity": 42, "raman_active": true, "kinetic_energy": "S 79%, Sc 21%", "motion": "stretches Sc–S"}, {"frequency_cm-1": 285, "symmetry": "A2", "relative_intensity": null, "raman_active": false, "kinetic_energy": "S 86%"}, {"frequency_cm-1": 341, "symmetry": "A2", "relative_intensity": null, "raman_active": false, "kinetic_energy": "S 100%", "motion": "stretches Sc–S"}]}, "structure": {"cell": {"a": 6.83, "c": 17.834}, "sites": [["Bi", "6a", 0, 0, 0], ["Sc", "6a", 0, 0, 0.1996], ["S", "18b", 0.0614, 0.3481, 0.2727]], "relaxed_in": "r²SCAN", "starting_structure": "a calculated one, made by putting other elements into a structure from the Materials Project or the Crystallography Open Database and relaxing it with the learned potential PET-OMat"}, "ground_state": {"method": "r²SCAN", "program": "dft", "energy_above_hull_meV_per_atom": 38, "magnetic_order": "none"}, "notes_on_the_results": {"notes": ["The Born charges, as means over directions and each element's atoms, are 5.26 for Bi, 4.34 for Sc and −3.20 for S. A line's dipole needn't follow from the mean Born charges, since their principal values run from −4.37 to −1.47 for S."]}, "run_times": {"this_property": ["r²SCAN DFPT Γ-point phonons, permittivity and Born charges with their ground state (10 atoms, 4×4×4 k-mesh, further k-points of its own for the field's response): 31 s on 16 vCPUs (AMD EPYC)."]}}